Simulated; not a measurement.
{"formula": "MoO3", "space_group": "Pnma", "property": "the optical frequencies, with the atoms that move in each", "method": {"name": "lattice dynamics at Γ, starting from the crystal as relaxed in HSE06", "program": "our DFT code", "run_in": "HSE06", "as_run": ["Our DFT code calculated the vibrations at Γ by perturbation theory in HSE06, for the relaxed crystal. The force constants come from a coarser k-mesh than usual, and are corrected by the change that r²SCAN shows between the two."], "in_general": "The harmonic frequencies at the zone centre of the primitive cell are calculated in the ground state's own method and magnetic order, for a metal or an insulator. They leave out the longitudinal shift, anharmonicity and the rest of the zone, so they can't show that a crystal is stable. Against 15 or more crystals' measurements, r²SCAN's and HSE06's highest frequency was typically 2 or 3% off, more if soft. Our DFT code gives the force constants, or VASP the forces on displaced atoms, from which our own scripts take them. The scripts impose the crystal's symmetry and the acoustic sum rule, and find the modes."}, "notes": ["Our DFT code calculated the vibrations at Γ by perturbation theory in HSE06, for the relaxed crystal. The force constants come from a coarser k-mesh than usual, and are corrected by the change that r²SCAN shows between the two."], "caution": "Some of these results are doubtful; see the notes after them.", "structure": {"cell": {"a": 16.368, "b": 3.652, "c": 3.908}, "sites": [["Mo", "4c", 0.0896, 0.25, 0.0768], ["O", "4c", 0.0771, 0.25, 0.5158], ["O", "4c", 0.1899, 0.25, 0.0329], ["O", "4c", 0.4436, 0.25, 0.4988]], "relaxed_in": "HSE06", "starting_structure": "a measured one from the Crystallography Open Database"}, "values": {"lowest_optical_vibration_at_Γ_in_cm⁻¹": 14, "highest_vibration_at_Γ_without_the_longitudinal_shift_in_cm⁻¹": 1103}, "notes_on_the_results": {"notes": ["Optical vibrations at Γ in cm⁻¹, each with the element that has the largest share of its kinetic energy: 14 (67% Mo), 18 (67% Mo), 19 (67% Mo), 74 (70% Mo), 77 (71% Mo), 107 (72% Mo), 110 (75% Mo), 126 (69% Mo), 126 (69% Mo), 192 (100% O), 198 (100% O), 205 (92% O), 212 (94% O), 226 (96% O), 230 (97% O), 238 (98% O), 242 (98% O), 275 (71% O), 277 (71% O), 289 (82% O), 290 (82% O), 347 (86% O), 348 (87% O), 349 (86% O), 352 (87% O), 367 (94% O), 368 (93% O), 372 (92% O), 374 (90% O), 457 (81% O), 478 (88% O), 478 (88% O), 495 (83% O), 542 (96% O), 542 (96% O), 647 (98% O), 647 (98% O), 805 (90% O), 814 (90% O), 814 (90% O), 815 (90% O), 1057 (87% O), 1100 (85% O), 1101 (85% O), 1103 (85% O). In a polar crystal these are the transverse frequencies.", "The lowest frequency is too near zero to tell whether the crystal would distort, since for such a vibration a real one under 20 cm⁻¹ can't be told from an imaginary one.", "Each element's frequency in cm⁻¹, if one of its atoms moved in every primitive cell, all in step, with the other atoms held, as a root mean square over sites and directions: Mo 338 and O 531. That leaves out the forces between an atom and its own copies, the nearest 3.7 Å away, so an atom that moved alone could be far faster. The root mean square of all the frequencies at Γ, with the three acoustic ones as zero, is 490 cm⁻¹."], "on_the_method": {"caveats": ["The lowest frequency is too near zero to tell whether the crystal would distort, since for such a vibration a real one under 20 cm⁻¹ can't be told from an imaginary one."]}}, "run_times": {"this_calculation": ["Our DFT code, HSE06 DFPT Γ-point phonons with their ground state (16 atoms, 18 k-points): 9.4 min on 16 vCPUs (AMD EPYC).", "Our DFT code, r²SCAN DFPT Γ-point phonons with their ground state, 2 runs (16 atoms): 56 s (18 k-points) and 77 s (40 k-points) on 16 vCPUs (AMD EPYC).", "Together these used 3.1 vCPU-hours."]}}